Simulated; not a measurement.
{"formula": "CaCo4In6", "space_group": "I-42m", "property": "relaxed structure and formation energy", "method": {"name": "r²SCAN", "program": "dft", "known_error": "On magnetic metals in our tests, it missed measured formation enthalpies by 0.08 eV per atom and volumes by 2% on average. Its competing phases and elements may have used any of our builds. Put on one zero, their energies agreed within 0.13 meV per atom in nine of ten, but about one magnetic run in fifty ended in another state."}, "notes": ["A learned potential took the relaxation's first steps, and DFT finished it. No distortion of lower symmetry was looked for, except any that an order of spins or orbitals brings, so the crystal may be unstable against one.", "The hull is built from a list of measured and predicted phases of these elements, in the same method. Most of those were relaxed by a learned potential and then loosely by DFT, which in a few left the potential's cell as it was.", "In our tests the cohesive energies of 22 transition metals missed by 0.4 eV per atom on average, and a compound carries its elements' errors in proportion.", "A label such as In1 counts that element's sites, in the structure's order.", "Our list of phases has no other structure of this formula, so none was compared.", "r²SCAN puts the magnetic metals Cr, Fe and Co too low in energy beside many of their compounds, so one that has been made can seem unstable, most of all where that element is among its competing phases. In our tests, the formation energies of CoSb, Co₂P, Zr₂Co, HfCo₂, FeGe, FeSi and Cr₃Si lay about 0.1 to 0.2 eV per atom above measured ones, but those of Pt's alloys with Cr or Fe (CrPt₃, FePt, FePt₃ and Fe₃Pt) lay about as far below.", "r²SCAN can give a metal moments that are too large, or that the real one lacks, and can choose the wrong order."], "caution": "Some of these results are doubtful; see the notes after them.", "values": {"formation_energy_eV_per_atom": -0.087, "energy_above_hull_meV_per_atom": 81, "cohesive_energy_eV_per_atom": 3.3, "band_gap_eV": 0.0, "states_at_fermi_level_per_eV_per_atom": 0.15, "unenhanced_sommerfeld_coefficient_mJ_per_K2_per_mol_of_atoms": 0.36, "density_g_per_cm3": 7.34, "volume_Å3_per_atom": 19.84, "magnetic_order": "antiferromagnetic", "kind_of_order_is_decided_in_this_method": true, "net_moment_μB_per_formula_unit": 0.0, "dimensions_of_bonding": 3, "is_polar": false, "nearest_neighbours_Å": {"Co–Co": 2.36, "Co–In": 2.61, "Ca–In": 3.25}, "neighbours": {"Ca": "12 In (4 at 3.25, 4 at 3.37 and 4 at 3.64 Å) and 4 Co at 3.40 Å", "Co": "2 Co at 2.36 Å (74° apart), 6 In at 2.61 to 2.73 Å and 1 Ca at 3.40 Å [1 more Co at 2.84 Å]", "In1": "4 Co at 2.64 Å, 4 In at 3.23 Å and 2 Ca at 3.37 Å", "In2": "4 Co (1 at 2.61, 2 at 2.72 and 1 at 2.73 Å), 9 In at 3.23 to 3.66 Å and 2 Ca at 3.25 and 3.64 Å"}, "lowest_mixture_of_other_formulas": [{"formula": "CoIn3", "space_group": "P4_2/mnm", "share_of_atoms": 0.485, "formation_energy_eV_per_atom": -0.011, "structure_is_from": "the Materials Project"}, {"formula": "CaIn2", "space_group": "P6_3/mmc", "share_of_atoms": 0.273, "formation_energy_eV_per_atom": -0.594, "structure_is_from": "the Materials Project"}, {"formula": "Co", "share_of_atoms": 0.242}], "energy_above_that_mixture_meV_per_atom": 81}, "structure": {"cell": {"a": 6.74, "c": 9.606}, "sites": [["Ca", "2a", 0, 0, 0], ["Co", "8i", 0.149, 0.149, 0.4357], ["In", "4c", 0, 0.5, 0], ["In", "8i", 0.1873, 0.1873, 0.7178]], "relaxed_in": "r²SCAN", "before_relaxation": {"source": "a calculated one from the Alexandria database", "space_group": "I-42m", "cell": {"a": 6.744, "c": 9.646}, "sites": [["Ca", "2a", 0, 0, 0], ["Co", "8i", 0.1485, 0.1485, 0.4337], ["In", "4c", 0, 0.5, 0], ["In", "8i", 0.1877, 0.1877, 0.7182]]}}, "notes_on_the_results": {"notes": ["The states at the Fermi level are averaged over about 0.1 eV. Its bands overlap so little that this average may be what gives it most of them, so they and the Sommerfeld coefficient are only rough.", "The formation energy is relative to fcc Ca, ferromagnetic fcc Co (lower in r²SCAN than its usual form) and tetragonal In.", "In its magnetic order, a distortion shifts atoms by up to 0.06 Å, which is averaged out in the structure that is given.", "Any gap is under 0.05 eV, as the valence and conduction bands touch or nearly do. They are at most 0.03 eV apart."]}, "run_times": {"relaxation_and_ground_state": ["The learned potential PET-OMat, first guess at the structure, which DFT may not use (11 atoms): 10 s on 4 vCPUs (AMD EPYC).", "r²SCAN single point, 5 runs (11 atoms): from 18 s (200 k-points, light settings) to 66 s (200 k-points, spin-polarised, light settings) on 4 vCPUs (Intel Xeon), summing to 3.0 min.", "r²SCAN single point, 12 runs (spin-polarised): from 15 s (11 atoms, 200 k-points, light settings) to 51 s (22 atoms, 216 k-points) on 16 vCPUs, summing to 5.6 min.", "r²SCAN relaxation, 3 runs (spin-polarised): from 26 s (11 atoms, 200 k-points, 6 steps) to 82 s (22 atoms, 108 k-points, 7 steps) on 16 vCPUs (AMD EPYC), summing to 2.8 min.", "r²SCAN single point with band energies, 4 runs (22 atoms, 216 k-points, spin-polarised): from 55 s (bands at 16 k-points) to 2.1 min (bands at 110 k-points) on 16 vCPUs (AMD EPYC), summing to 5.2 min.", "Together these used 3.8 vCPU-hours."]}}